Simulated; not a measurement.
{"formula": "K2Cu(CO3)2", "space_group": "Fdd2", "property": "relaxed structure and formation energy", "method": {"name": "r²SCAN", "program": "dft", "known_error": "On oxides and halides in our tests, it missed measured formation enthalpies by 0.07 eV per atom and volumes by 1% on average. Its competing phases and elements may have used any of our builds. Put on one zero, their energies agreed within 0.13 meV per atom in nine of ten, but about one magnetic run in fifty ended in another state."}, "notes": ["A learned potential took the relaxation's first steps, and DFT finished it. No distortion of lower symmetry was looked for, except any that an order of spins or orbitals brings, so the crystal may be unstable against one.", "The hull is built from a list of measured and predicted phases of these elements, in the same method. Most of those were relaxed by a learned potential and then loosely by DFT, which in a few left the potential's cell as it was.", "In our tests the cohesive energies of 22 transition metals missed by 0.4 eV per atom on average, and a compound carries its elements' errors in proportion.", "A label such as O1 counts that element's sites, in the structure's order.", "The formation energy is relative to bcc K, fcc Cu, graphite and O₂ molecules.", "Our list of phases has no other structure of this formula, so none was compared.", "r²SCAN can choose the wrong magnetic order, or give one to a crystal that really has none."], "caution": "Some of these results are doubtful; see the notes after them.", "values": {"formation_energy_eV_per_atom": -1.614, "energy_above_hull_meV_per_atom": 0, "cohesive_energy_eV_per_atom": 5.06, "band_gap_eV": 1.61, "gap_is_direct": false, "least_direct_gap_eV": 1.9, "density_g_per_cm3": 2.82, "volume_Å3_per_atom": 13.99, "magnetic_order": "ferromagnetic", "kind_of_order_is_decided_in_this_method": true, "net_moment_μB_per_formula_unit": 1.0, "dimensions_of_bonding": 3, "is_polar": true, "nearest_neighbours_Å": {"C–O": 1.26, "Cu–O": 1.93, "K–O": 2.68}, "neighbours": {"K": "8 O at 2.68 to 3.16 Å", "Cu": "4 O (2 at 1.93 and 2 at 1.94 Å) [CuO₄ square]", "C": "3 O (1 at 1.26, 1 at 1.30 and 1 at 1.31 Å)", "O1": "1 C at 1.26 Å and 3 K (1 at 2.76, 1 at 2.78 and 1 at 2.79 Å)", "O2": "1 C at 1.30 Å, 1 Cu at 1.93 Å (C–O–Cu 114°) and 2 K at 2.68 and 2.97 Å", "O3": "1 C at 1.31 Å, 1 Cu at 1.94 Å (C–O–Cu 127°) and 3 K (1 at 2.71, 1 at 2.97 and 1 at 3.16 Å)"}, "shortest_distances_of_other_pairs_Å": {"K–C": 3.27, "K–Cu": 3.44, "K–K": 3.97}, "lowest_mixture_of_other_formulas": [{"formula": "K2C2O5", "space_group": "P2_1", "share_of_atoms": 0.818, "formation_energy_eV_per_atom": -1.768, "structure_is_from": "our own calculations"}, {"formula": "CuO", "space_group": "C2/c", "share_of_atoms": 0.182, "formation_energy_eV_per_atom": -0.771, "structure_is_from": "the Materials Project"}], "energy_above_that_mixture_meV_per_atom": -28}, "measured": ["Measured at an unlisted temperature: a = 11.425 Å, b = 17.658 Å and c = 6.154 Å (Journal of the Chemical Society. Dalton Transactions, Inorganic Chemistry, page 371, 1981; COD 4031448). The relaxed volume is 0.8% smaller. In the measured cell, the relaxed fractional coordinates put every atom within 0.04 Å of its measured place.", "Measured: density 2.79 g/cm³ (single crystal).", "Measured: volume 14.11 Å³/atom (diffraction)."], "structure": {"cell": {"a": 11.368, "b": 17.724, "c": 6.112}, "sites": [["K", "16b", 0.0801, 0.2003, 0], ["Cu", "8a", 0, 0, 0.3068], ["C", "16b", 0.0816, 0.1268, 0.5096], ["O", "16b", 0.0617, 0.0892, 0.6798], ["O", "16b", 0.0815, 0.0957, 0.3165], ["O", "16b", 0.1, 0.1997, 0.5151]], "relaxed_in": "r²SCAN", "before_relaxation": {"source": "a measured one from the Crystallography Open Database", "space_group": "Fdd2", "cell": {"a": 11.425, "b": 17.658, "c": 6.154}, "sites": [["K", "16b", 0.0781, 0.2001, 0], ["Cu", "8a", 0, 0, 0.3039], ["C", "16b", 0.0817, 0.1267, 0.5088], ["O", "16b", 0.0596, 0.0888, 0.6759], ["O", "16b", 0.0827, 0.0954, 0.3167], ["O", "16b", 0.1013, 0.1998, 0.5169]]}}, "notes_on_the_results": {"notes": ["Through its 4 O, Cu shares corners with 4 C. Through its 3 O, C shares corners with 2 Cu. That count leaves out K.", "The relaxed crystal is itself among the listed phases, one from the Materials Project, and the Materials Project or the COD lists a sample in its space group.", "The band gap runs from the top of the valence bands at a point near k = (0.58, 0.08, 0.03) in the majority spin to the bottom of the conduction bands at Γ in the other. The least direct gap within one spin lies at Γ. Here k is in the reciprocal axes of the conventional cell.", "Without a U, the gap in r²SCAN of a compound with moments on an open d shell can be several times too narrow."]}, "run_times": {"relaxation_and_ground_state": ["The learned potential PET-MAD, first guess at the structure, which DFT may not use (22 atoms): 12 s on 4 vCPUs (AMD EPYC).", "r²SCAN single point, 5 runs (22 atoms): from 12 s (32 k-points, light settings) to 34 s (48 k-points, spin-polarised, light settings) on 4 vCPUs (AMD EPYC), summing to 1.9 min.", "r²SCAN single point, 9 runs (spin-polarised): from 17 s (44 atoms, 16 k-points, light settings) to 3.5 min (88 atoms, 48 k-points) on 16 vCPUs (AMD EPYC), summing to 8.0 min.", "r²SCAN relaxation (22 atoms, 32 k-points, spin-polarised, 7 steps): 22 s on 16 vCPUs (AMD EPYC).", "r²SCAN single point with band energies, 2 runs (22 atoms, 192 k-points, spin-polarised): 28 s (bands at 11 k-points) and 35 s (bands at 45 k-points) on 16 vCPUs (AMD EPYC).", "Together these used 2.6 vCPU-hours."]}}